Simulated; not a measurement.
{"step": "cyclo[CH(SiH3)CHCHCHCH]* → cyclo[CH(SiH2)CHCHCHCH]* + H*", "face": "NiSi₂(111)", "about": "Part of a network of reactions for the thermal atomic layer deposition of NiSi2 on itself. The slab was cut from the crystal at rev-vdW-DF2's lattice (a = 5.437 Å), and is 10.9 Å thick, with its lowest 50% of atoms held and Si outermost. In rev-vdW-DF2 it had the lowest surface energy of 18 endings of 9 low-index faces that aren't polar, each in its smallest cell, at chemical potentials midway between those of the film's equilibria with its two neighbouring solids. In rev-vdW-DF2's tests of this slab with Cl, CO and an adatom, a finer k-mesh than the energies' moved an energy of adsorption by up to 0.02 eV (2.5%), a wider cell (where the site was the same) by 0.009 eV (1.1%), and more held layers by 0.01 eV (1.2%), where the percentages are of those energies' mean size.", "method": "Plane-wave PAW DFT in our DFT code. rev-vdW-DF2 made the structures and vibrations, from starts that learned potentials proposed, and r²SCAN+rVV10, optB88-vdW and RPBE are single points on those structures. optB88-vdW is close kin to rev-vdW-DF2, so their agreement shows little, and RPBE has no dispersion, so it binds large fragments too weakly. A star marks what is adsorbed. Each fragment is alone in its cell on a clean face, where a film that grows is crowded and rough. Energies are electronic, with no zero-point energy unless they say so. The slab is Ni36Si72, with its lowest 54 atoms held, in a cell of 1.15 nm² by 30 Å, with a dipole correction. Its k-mesh is 2×2 shifted for structures and 3×3 shifted for energies, which are extrapolated from a Gaussian smearing of 0.2 eV. Each energy had a search for lower electronic states. rev-vdW-DF2's also tested for a magnet, and the other methods have spin only where it found one. Wavenumbers are with the slab held still, so by the reduced mass the stretch of a bond to one of its atoms is too low, by up to about half where that atom is much the lighter. Reactants and products are each at their lowest found, and apart, from runs that aren't among those timed here. For a metal complex that any cycle doses, a whole silane, H2, O2, O3 and N2O, that is only among the forms in which it lands from the gas. Free molecules and solids were relaxed in rev-vdW-DF2 too, in cells and meshes of their own, and each method has one cutoff for them and the slab. Atoms count as bonded within 1.22 times the sum of their covalent radii plus 0.1 Å, and hollows of different stacking aren't told apart.", "search": "The learned potential PET-MAD began 18 scans and 40 guesses with the bonds half made, and refined the lowest, which it also tried at 24 other places. Another learned potential climbed from 32 copies of the lowest tops. DFT tried 3 of the lowest paths, and a lower one may exist. Moves between sites and conformers are taken to be faster than the step. One calculator jumped between all these structures, which is the likely cause of any warning on its trajectory's energy.", "known_errors": ["Against 15 barriers of small molecules on Ru, Rh, Ir and NiAl, derived from measurements (three are those of functionals that match molecular beams, one of them RPBE), the mean absolute error was 0.41 eV (46% of the mean size) in rev-vdW-DF2, 0.50 (55%) in r²SCAN+rVV10, 0.35 (39%) in optB88-vdW and 0.16 (18%) in RPBE. On average rev-vdW-DF2 put the 7 from the gas 0.56 eV (77%) too low, the 5 splittings on the surface 0.29 eV (31%) too low and the 3 recombinations 0.28 eV (22%) too high. In rev-vdW-DF2, 29 differences between them of over 0.2 eV (0.87 on average) were 58% off, and 86% had the right sign. So rev-vdW-DF2 missed our pass mark (0.2 eV and 25%, with differences under 50% off and 85% right in sign). RPBE met it. Trends between faces are barely tested. No measured case had a halogen, a precursor or a large ligand, or was on Mo or a silicide.", "A random 162 steps were searched again on PET-MAD alone, about three times as hard and from another seed. In rev-vdW-DF2 its top was over 0.1 eV lower (about 14% of a typical barrier) in 24, and that much higher in 11. Only 10 of the lower ones were converged saddles that lead to the products, and those were at most 0.5 eV lower.", "As a test of the program alone, VASP made r²SCAN+rVV10 single points on the same structures for 1099 steps of smaller fragments without spin. Its barriers differed from our DFT code's by a mean 0.004 eV (0.6% of their mean size), and by at most 0.03."], "outcome": "The top is a saddle that was converged on DFT's forces, with a negative curvature along its mode. DFT relaxations from its two sides gave the structures before and after it. Those could stop at 0.05 eV/Å, so either may be a shelf and no true minimum.", "top_above_the_reactants_eV": {"rev-vdW-DF2": 1.44, "r²SCAN+rVV10": 1.47, "optB88-vdW": 1.55, "RPBE": 1.63, "range": "0.19 eV, 12% of their mean size (0.11 eV without RPBE)"}, "top_above_the_free_molecule_eV": {"rev-vdW-DF2": 0.11, "r²SCAN+rVV10": -0.01, "optB88-vdW": 0.18, "RPBE": 1.42, "range": "1.43 eV, 333% of their mean size (0.19 eV without RPBE)", "signs": "too near zero to tell"}, "reaction_energy_eV": {"rev-vdW-DF2": -0.48, "r²SCAN+rVV10": -0.7, "optB88-vdW": -0.48, "RPBE": -0.34, "range": "0.36 eV, 72% of their mean size (0.22 eV without RPBE)", "signs": "agree"}, "rates": {"about": "By transition-state theory, at kT/h over the highest in free energy of the top and the two sides, with no tunnelling, diffusion or count of equivalent paths. Where two fragments meet, a constant is per site, and is to be multiplied by both coverages. The adsorbate's atoms vibrate harmonically on a rigid slab, with imaginary modes and those under 50 cm⁻¹ raised to that, which understates the entropy of what is loosely bound.", "°C": [200, 300, 400], "forward": {"rev-vdW-DF2_zero_point_change_to_the_top_eV": -0.07, "rev-vdW-DF2_prefactor_over_the_top_at_300_°C_per_s": "9.7e+11", "log10_rate_constant_per_s": {"rev-vdW-DF2": [-2.7, -0.1, 1.7], "r²SCAN+rVV10": [-3.0, -0.4, 1.5], "optB88-vdW": [-3.9, -1.1, 0.9], "RPBE": [-4.7, -1.8, 0.3], "range": [2.0, 1.7, 1.4], "range_without_RPBE": [1.2, 1.0, 0.8]}}, "backward": {"rev-vdW-DF2_zero_point_change_to_the_top_eV": -0.05, "rev-vdW-DF2_prefactor_over_the_top_at_300_°C_per_s": "8.7e+12", "log10_rate_constant_per_s": {"rev-vdW-DF2": [-7.1, -3.5, -1.1], "r²SCAN+rVV10": [-9.7, -5.7, -2.9], "optB88-vdW": [-8.2, -4.4, -1.8], "RPBE": [-7.6, -4.0, -1.4], "range": [2.6, 2.2, 1.8], "range_without_RPBE": [2.6, 2.2, 1.8]}}, "from_the_gas": {"about": "Of an ideal gas that is trapped at every collision, and then either leaves or takes this step, on 15 sites a nm².", "collisions_per_site_and_s_at_10_Pa": [8200.0, 7500.0, 6900.0], "log10_chance_per_collision": {"rev-vdW-DF2": [-7.5, -7.3, -7.1], "r²SCAN+rVV10": [-6.2, -6.2, -6.1], "optB88-vdW": [-8.2, -7.9, -7.6], "RPBE": [-21.5, -18.8, -16.9], "range": [15.3, 12.6, 10.8], "range_without_RPBE": [2.0, 1.7, 1.5]}}}, "in_rev-vdW-DF2": {"apart": {"cyclo[CH(SiH3)CHCHCHCH]*": "C to 1 Si (×2)", "H*": "H to 1 Si", "cyclo[CH(SiH2)CHCHCHCH]*": "Si to 1 Si; C to 1 Si (×2)"}, "along_the_path": {"before": {"eV_against_the_top_on_the_structures_mesh": -1.45, "parting_Si1–H2_Å": 1.49, "bonded": "C to 1 Si (×2)"}, "top": {"eV_against_the_top_on_the_structures_mesh": 0.0, "parting_Si1–H2_Å": 1.77, "bonded": "Si to 1 Si; H to 1 Si; C to 1 Si (×2)"}, "after": {"eV_against_the_top_on_the_structures_mesh": -0.96, "parting_Si1–H2_Å": 3.1, "bonded": "Si to 1 Si; H to 1 Ni and 1 Si; C to 1 Si (×2)"}}, "at_the_top": {"bonds_to_the_slab_Å": {"Si1–Si(s)": [2.63], "H2–Si(s)": [1.69], "C7–Si(s)": [2.02], "C13–Si(s)": [2.01]}, "own_bonds_Å": {"Si1–H2": 1.77, "Si1–H3": 1.5, "Si1–H4": 1.5, "Si1–C5": 1.88, "C5–C7": 1.54, "C7–C9": 1.49, "C9–C11": 1.35, "C5–C13": 1.55, "C11–C13": 1.49}, "bader_charge_e": -1.22, "bader_charges_e": {"Si1": 2.33, "C5": -0.69, "C7": -0.49, "C9": -0.04, "C11": -0.04, "C13": -0.5}, "work_function_eV": {"clean": 4.74, "with_it": 4.17}, "largest_move_of_a_slab_atom_Å": 0.17, "wavenumbers_cm-1": "767i 95 116 129 211 243 258 287 313 450 459 556 601 614 674 740 755 777 891 899 910 939 969 983 1017 1021 1053 1088 1178 1196 1231 1274 1314 1322 1536 2109 2127 2788 2942 2947 3085 3105", "structure_Å": "Si1 0.00 0.00 2.50; H2 -0.27 1.06 1.10; H3 1.16 -0.80 3.01; H4 -0.28 1.13 3.44; C5 -1.49 -0.97 1.90; H6 -1.20 -0.80 0.84; C7 -1.62 -2.51 2.01; H8 -0.85 -3.03 2.60; C9 -3.01 -2.69 2.52; H10 -3.41 -3.66 2.82; C11 -3.71 -1.53 2.52; H12 -4.76 -1.44 2.83; C13 -2.91 -0.38 2.02; H14 -3.01 0.53 2.63; Si(s) 0.71 0.26 -0.02; Si(s) -1.37 -3.08 0.10; Si(s) -3.27 0.17 0.12"}}, "notes": ["cyclo[CH(SiH3)CHCHCHCH]* is taken as it lands from the gas, with no full bond from its Si to the slab. A form with one may be much lower, and may be the one in which it lands on another face."], "run_times": ["a search for a fragment's poses with the learned potential PET-MAD (122 atoms): 1,832 s on 16 vCPUs (AMD EPYC).", "a search for a step's saddles with the learned potential PET-MAD (122 atoms): 2,054 s on 16 vCPUs (AMD EPYC).", "rev-vdW-DF2 search for a saddle and its ends in our DFT code, with the learned potential PET-MAD choosing the steps, 2 runs (122 atoms): 1,187 to 1,204 s each on 16 vCPUs (AMD EPYC).", "rev-vdW-DF2 relaxation of a slab in our DFT code (108 atoms): 33 s on 16 vCPUs (AMD EPYC).", "rev-vdW-DF2 single point on a slab in our DFT code, with a search for lower electronic states, 3 runs (108 to 122 atoms): 26 to 335 s each on 16 vCPUs (AMD EPYC).", "r²SCAN+rVV10 single point on a slab in our DFT code, with a search for lower electronic states, 2 runs (108 to 122 atoms): 154 to 280 s each on 16 vCPUs (AMD EPYC).", "optB88-vdW single point on a slab in our DFT code, with a search for lower electronic states, 2 runs (108 to 122 atoms): 47 to 89 s each on 16 vCPUs (AMD EPYC).", "RPBE single point on a slab in our DFT code, with a search for lower electronic states, 2 runs (108 to 122 atoms): 34 to 44 s each on 16 vCPUs (AMD EPYC).", "searches for saddles and their ends with a learned potential, and not DFT (122 atoms): 26 s on one shared H100.", "rev-vdW-DF2 force constants of an adsorbate by finite differences in our DFT code, 3 runs (122 atoms): 525 to 1,107 s each on 16 vCPUs (AMD EPYC, Intel Xeon)."]}